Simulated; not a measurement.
{"subject": "anatase TiO₂ with Sb on 6.25% of the Ti sites (1.8×10²¹ cm⁻³)", "series": ["Dopants on 6.25% of the Ti sites of anatase TiO₂ (1.8×10²¹ cm⁻³)", "Sb on Ti in anatase TiO₂"], "host": {"name": "anatase TiO₂", "space_group": "I4_1/amd", "conventional_vectors_ang": {"a": [3.778, 0.0, 0.0], "b": [0.0, 3.778, 0.0], "c": [0.0, 0.0, 9.58]}, "about": "Its lattice was relaxed beforehand in our DFT code, with r²SCAN.", "conduction_edge_at": "Γ", "valence_edge_at": "0.86 of the way from Γ to X"}, "cell": {"about": "One neutral dopant in a periodic cell with the undoped lattice, so the dopants form an ordered array, all of them substitutional, with no pairs, clusters or compensating defects. It doesn't show whether so much can be dissolved, or how much of it would be active in a real sample. In particular, one neutral dopant can't form a negative DX centre by taking another's electron.", "formula": "Ti15O32Sb", "nearest_dopants_apart_ang": 7.6, "vectors_ang": [[-7.555, 0.0, 0.0], [0.0, -7.555, 0.0], [-3.778, -3.778, 9.58]]}, "structure": {"method": "r²SCAN in VASP 6.6.1 (our patched build), on a k-mesh of 4×4×4, shifted off Γ, with our own optimiser. PBEsol first relaxed 6 starts with no symmetry in a cell of 96 atoms: the dopant on its site, with its neighbours moved out or in, with a bond broken in either of two ways, and shaken. r²SCAN then relaxed the lowest few there, each with the symmetry that it nearly had, and the best once more with no symmetry and a bond stretched. The lowest, and up to three others that might be lower at this concentration, were then relaxed in this cell. A form with less symmetry is taken only if it's lower by about 0.03 eV. In r²SCAN, a dopant whose valence differs from the replaced atom's began with a moment, and unless one is given lost it, or was lower without it. A hybrid's own relaxation, which wasn't run, might trap a carrier that this leaves free.", "site": "Ti site, beside 6 O", "point_group": "-42m", "keeps_the_site's_symmetry": true, "dopant's_move_ang": 0.0, "bonds_ang": ["O 1.950", "O 1.950", "O 1.950", "O 1.950", "O 1.980", "O 1.980"], "the_replaced_atom's_bonds_ang": ["O 1.932", "O 1.932", "O 1.932", "O 1.932", "O 1.988", "O 1.988"], "atoms_near_the_dopant_ang": ["Sb 0.000 0.000 0.000", "O 0.000 -1.908 -0.406", "O 1.908 0.000 0.406", "O 0.000 1.908 -0.406", "O -1.908 0.000 0.406", "O 0.000 0.000 1.980", "O 0.000 0.000 -1.980", "Ti 1.939 0.000 2.465", "Ti 0.000 -1.939 -2.465", "Ti -1.939 0.000 2.465", "Ti 0.000 1.939 -2.465"]}, "lattice_strain": {"method": "r²SCAN in VASP 6.6.1 (our patched build): the doped cell's stress, less the undoped cell's and corrected for the plane waves' cutoff and the forces left on its atoms, over the host's stiffness. This is the strain that would free the cell, to first order, averaged over the dopant's orientations. It includes the free carriers' own effect. The bands below are at the undoped lattice, and the gap's further change is the undoped host's under this strain, in r²SCAN.", "known_error": "Against measured lattices, for 17 dopants in Si, Ge, diamond, GaAs, GaSb and two oxides, the median error in the strain over the dopants' density was 0.25 Å³, or 9%, with every sign right, which passed our check. In those oxides, Nb's in SrTiO₃ was 1% too large, and Sn's in In₂O₃ 37% too small. It has no layered host.", "mean_linear_strain_percent": 0.347, "by_axis_percent": {"across c": 0.529, "along c": -0.016}, "linear_strain_over_the_dopants'_density_ang3": 1.9, "gap's_further_change_eV": -0.035}, "bands": {"method": "Each method is a self-consistent run in VASP 6.6.1 (our patched build) on the structure above, with a Gaussian smearing of 0.08 eV and no spin–orbit coupling. Our own script unfolds its orbitals by projecting them on the host's Bloch states. A doped cell's band edge is where most of the weight of the host's edge state has gone, so the dopant's own states may lie in the gap beyond it. Where the dopant splits degenerate states, an edge or valley is the mean of those that fold onto one k-point of the cell. Changes are from the same cell with no dopant, and an edge's own shift is against the mean potential at the cores of the host's atoms beyond the dopant's neighbours. A share on an atom is that of the weight within all the atoms' spheres. Carriers count as free where over half of their orbital (or 35%, if that gives a whole number of them) lies on the host's few states nearest the edge, or nearly all on its nearest dozen, and the edge itself holds some. Two filled orbitals that share one such state evenly count as one. The plane waves reach 430 eV, with the PAW files O_GW, Sb_GW and Ti_sv. The undoped host's Fermi surface for that many carriers comes from fine k-meshes of its primitive cell, in the same method, at 0 K, and gives the rigid bands' values. The unfolded band's shift and slope at 4 pairs of k-points then give the values with the dopant, and those with the same carriers in a uniform background in its place. Those points lie away from the array's Bragg planes, on HSE06's surface for the nearest of 0.5, 1, 2 or 3 carriers in the cell. An ordered array also slows an orbital just by mixing in the host's states that it folds nearby, as a random alloy wouldn't. So the slope is divided by that which the same mixture of up to 14 of the nearest would have in the rigid bands. The Fermi level and the edges keep the array's repulsion between those states, except among nearly level ones, whose mean is taken. The optical mass is ne²/ε₀ωp², with ωp unscreened, so a measured plasma edge lies lower by about √ε∞. It has no enhancement by phonons. None of these functionals has the carriers' dynamical screening, which narrows a real doped crystal's gap, and only the hybrid has part of their exchange. The array folds host states near the conduction edge onto each other, and the dopant's self-consistent potential mixes them. The scattering potential is the root-mean-square matrix element between those that first become nearly level, about 0.12 eV from the edge and 0.66 Å⁻¹ apart, times the cell's volume. Where a second band is nearly level at the same wavevector, the mean includes the element with it too, which may be zero by symmetry. In the Born approximation the rate of scattering between them goes as its square. It isn't a mobility, and says nothing of scattering between other states. It's left out where the dopant mixes them strongly with further levels.", "known_error": "The masses missed our check against measured plasma energies: for 10 pairs of host and dopant, HSE06's median error was 32%, and the meta-GGAs' 19 to 34%. In HSE06, Mo in In₂O₃ got no mass, and counts as a miss. P in Ge was within 1%, Sn in In₂O₃ about 10% too light, C in GaAs 45% too heavy, and Nb in SrTiO₃ 65% too light. Two labs' masses for Al in ZnO themselves differ by a factor of 1.8. The rise of the absorption edge, or of the Fermi level over the valence edge, missed our check: for 10 donors in oxides and GaN, HSE06's was always above the measured one, by a median of 0.24 eV, or 82%, and the meta-GGAs' by 0.23 to 0.29 eV. It had the right order in 39 of the 41 pairs of one lab's samples that differ by over 0.05 eV. The gap's narrowing by carriers missed our check: for Si in β-Ga₂O₃ and Zn in GaAs, HSE06 gave only about 12% of that inferred from measurements, and the meta-GGAs about 5%. In our tests on F in ZnO and Al in Si, a cutoff of 620 eV with finer grids moved the meta-GGAs' change of gap, Fermi level and mass by at most 1%. For Al in 54 atoms of Si, a finer k-mesh moved HSE06's by 3%, 1% and under 1%. The array's shape matters. For 147 dopants in two shapes of cell, scaled to one concentration, r²SCAN's change of gap differed by a median of 0.012 eV (28% of it), and for one in ten by over 0.04 eV, or more than its own size. Between two shapes of cell, for 120 donors and acceptors in r²SCAN, the dopant's effect on the Fermi level differed by a median of 0.006 eV (2% of its depth), and for one in ten by over 0.04 eV (9%). Its effect on the mass differed by under 4% of the mass for nine in ten.", "HSE06, a screened hybrid": {"k_mesh": "3×3×3, through Γ", "spin": "It was run without spin.", "outcome": "Each dopant gives 1 free electron to the host's conduction band, or 1.8×10²¹ cm⁻³.", "undoped_gap_eV": 3.605, "gap_change_eV": 0.097, "conduction_edge": {"shift_eV": -0.059, "weight_kept_percent": 90, "on_the_dopant_percent": 0.1}, "valence_edge": {"shift_eV": -0.156, "weight_kept_percent": 98, "on_the_dopant_percent": 0.3}, "free_electrons": {"with_the_dopant": {"fermi_level_above_the_conduction_edge_eV": 0.529, "fermi_level_above_the_valence_edge_eV": 4.23, "optical_mass_in_electron_masses": 0.972, "unscreened_plasma_energy_eV": 1.61}, "undoped_in_a_uniform_background": {"gap_change_eV": -0.06, "fermi_level_above_the_conduction_edge_eV": 0.54, "optical_mass_in_electron_masses": 0.95, "unscreened_plasma_energy_eV": 1.63}, "undoped_with_rigid_bands": {"fermi_level_above_the_conduction_edge_eV": 0.495, "optical_mass_in_electron_masses": 1.01, "optical_mass_by_axis": {"across c": 0.697, "along c": 10.6}, "unscreened_plasma_energy_eV": 1.58, "states_at_the_fermi_level_per_eV_cm3": 7.6e+21}}, "band_at_the_fermi_surface": {"slope_over_the_undoped_band's": 1.04, "at_each_pair_of_k_points": [1.07, 1.05, 1.03, 1.03], "with_only_the_seven_nearest_put_down_to_the_array": 1.03, "with_the_array's_own_slowing": 0.98, "weight_kept_percent": 91, "on_the_dopant_percent": 0.2, "on_the_replaced_atom_when_undoped_percent": 6.0}, "scattering_potential_for_electrons_eV_ang3": 52.0, "notes": ["The dopant's effect on the Fermi level's depth is uncertain. Against the uniform background it's -0.01 eV by the sampled k-points, but -0.04 eV by the two cells' own k-meshes, of a depth of 0.53 eV."]}, "r²SCAN, a meta-GGA": {"k_mesh": "6×6×6, shifted off Γ", "spin": "It was run without spin.", "outcome": "Each dopant gives 1 free electron to the host's conduction band, or 1.8×10²¹ cm⁻³.", "undoped_gap_eV": 2.548, "gap_change_eV": 0.228, "conduction_edge": {"shift_eV": 0.1, "weight_kept_percent": 89, "on_the_dopant_percent": 0.1}, "valence_edge": {"shift_eV": -0.128, "weight_kept_percent": 98, "on_the_dopant_percent": 0.3}, "free_electrons": {"with_the_dopant": {"fermi_level_above_the_conduction_edge_eV": 0.432, "fermi_level_above_the_valence_edge_eV": 3.208, "optical_mass_in_electron_masses": 1.14, "unscreened_plasma_energy_eV": 1.49}, "undoped_in_a_uniform_background": {"gap_change_eV": 0.085, "fermi_level_above_the_conduction_edge_eV": 0.45, "optical_mass_in_electron_masses": 1.11, "unscreened_plasma_energy_eV": 1.51}, "undoped_with_rigid_bands": {"fermi_level_above_the_conduction_edge_eV": 0.449, "optical_mass_in_electron_masses": 1.11, "optical_mass_by_axis": {"across c": 0.758, "along c": 13.5}, "unscreened_plasma_energy_eV": 1.51, "states_at_the_fermi_level_per_eV_cm3": 8.6e+21}, "rigid_bands'_change_with_spin_orbit_coupling": {"fermi_level's_depth_eV": 0.0, "optical_mass_percent": 0}}, "band_at_the_fermi_surface": {"slope_over_the_undoped_band's": 0.97, "at_each_pair_of_k_points": [0.98, 0.97, 0.97, 0.97], "with_only_the_seven_nearest_put_down_to_the_array": 0.96, "with_the_array's_own_slowing": 0.91, "weight_kept_percent": 90, "on_the_dopant_percent": 0.2, "on_the_replaced_atom_when_undoped_percent": 6.0}, "scattering_potential_for_electrons_eV_ang3": 39.0, "notes": ["The dopant's effect on the Fermi level's depth is uncertain, as another method's note shows."]}, "TASK, a meta-GGA made for band gaps": {"k_mesh": "6×6×6, shifted off Γ", "spin": "It was run without spin.", "outcome": "Each dopant gives 1 free electron to the host's conduction band, or 1.8×10²¹ cm⁻³.", "undoped_gap_eV": 2.994, "gap_change_eV": 0.256, "conduction_edge": {"shift_eV": 0.125, "weight_kept_percent": 90, "on_the_dopant_percent": 0.1}, "valence_edge": {"shift_eV": -0.131, "weight_kept_percent": 98, "on_the_dopant_percent": 0.3}, "free_electrons": {"with_the_dopant": {"fermi_level_above_the_conduction_edge_eV": 0.419, "fermi_level_above_the_valence_edge_eV": 3.669, "optical_mass_in_electron_masses": 1.16, "unscreened_plasma_energy_eV": 1.48}, "undoped_in_a_uniform_background": {"gap_change_eV": 0.104, "fermi_level_above_the_conduction_edge_eV": 0.435, "optical_mass_in_electron_masses": 1.12, "unscreened_plasma_energy_eV": 1.5}, "undoped_with_rigid_bands": {"fermi_level_above_the_conduction_edge_eV": 0.431, "optical_mass_in_electron_masses": 1.13, "optical_mass_by_axis": {"across c": 0.773, "along c": 13.2}, "unscreened_plasma_energy_eV": 1.5, "states_at_the_fermi_level_per_eV_cm3": 8.7e+21}}, "band_at_the_fermi_surface": {"slope_over_the_undoped_band's": 0.97, "at_each_pair_of_k_points": [0.97, 0.97, 0.98, 0.98], "with_only_the_seven_nearest_put_down_to_the_array": 0.96, "with_the_array's_own_slowing": 0.91, "weight_kept_percent": 91, "on_the_dopant_percent": 0.2, "on_the_replaced_atom_when_undoped_percent": 6.0}, "scattering_potential_for_electrons_eV_ang3": 37.0, "notes": ["The dopant's effect on the Fermi level's depth is uncertain, as another method's note shows."]}, "LAK, a meta-GGA made for gaps and bonding": {"k_mesh": "6×6×6, shifted off Γ", "spin": "It was run without spin.", "outcome": "Each dopant gives 1 free electron to the host's conduction band, or 1.8×10²¹ cm⁻³.", "undoped_gap_eV": 2.74, "gap_change_eV": 0.23, "conduction_edge": {"shift_eV": 0.097, "weight_kept_percent": 90, "on_the_dopant_percent": 0.1}, "valence_edge": {"shift_eV": -0.132, "weight_kept_percent": 98, "on_the_dopant_percent": 0.3}, "free_electrons": {"with_the_dopant": {"fermi_level_above_the_conduction_edge_eV": 0.421, "fermi_level_above_the_valence_edge_eV": 3.391, "optical_mass_in_electron_masses": 1.17, "unscreened_plasma_energy_eV": 1.47}, "undoped_in_a_uniform_background": {"gap_change_eV": 0.086, "fermi_level_above_the_conduction_edge_eV": 0.438, "optical_mass_in_electron_masses": 1.14, "unscreened_plasma_energy_eV": 1.49}, "undoped_with_rigid_bands": {"fermi_level_above_the_conduction_edge_eV": 0.437, "optical_mass_in_electron_masses": 1.14, "optical_mass_by_axis": {"across c": 0.781, "along c": 13.4}, "unscreened_plasma_energy_eV": 1.49, "states_at_the_fermi_level_per_eV_cm3": 8.8e+21}}, "band_at_the_fermi_surface": {"slope_over_the_undoped_band's": 0.97, "at_each_pair_of_k_points": [0.98, 0.97, 0.97, 0.97], "with_only_the_seven_nearest_put_down_to_the_array": 0.96, "with_the_array's_own_slowing": 0.91, "weight_kept_percent": 90, "on_the_dopant_percent": 0.2, "on_the_replaced_atom_when_undoped_percent": 6.0}, "scattering_potential_for_electrons_eV_ang3": 38.0, "notes": ["The dopant's effect on the Fermi level's depth is uncertain, as another method's note shows."]}, "agreement": "The methods agree on the number of free carriers. At the undoped lattice the gap widens in HSE06, r²SCAN, TASK and LAK. Against the rigid bands', the optical mass changes by no more than 8% in HSE06, r²SCAN, TASK and LAK."}, "run_times": ["PBEsol relaxation of a doped cell in VASP, 6 runs (96 atoms): 781 to 1,602 s each on 8 vCPUs (AMD EPYC, Intel Xeon).", "r²SCAN relaxation of a doped cell in VASP, 2 runs (96 atoms): 1,397 to 6,734 s each on 32 vCPUs (AMD EPYC).", "r²SCAN relaxation of a doped cell in VASP (48 atoms): 1,050 s on 16 vCPUs (Intel Xeon).", "r²SCAN bands of the doped cell in VASP (48 atoms): 460 s on 32 vCPUs (AMD EPYC).", "r²SCAN stress of the doped cell in VASP (48 atoms): 950 s on 16 vCPUs (AMD EPYC).", "r²SCAN stress of the undoped cell in VASP (48 atoms): 1,347 s on 16 vCPUs (AMD EPYC).", "r²SCAN bands of the undoped cell in VASP (48 atoms): 564 s on 32 vCPUs (AMD EPYC).", "r²SCAN bands of the undoped cell with carriers in a uniform background in VASP (48 atoms): 465 s on 32 vCPUs (AMD EPYC).", "TASK bands of the doped cell in VASP (48 atoms): 741 s on 32 vCPUs (AMD EPYC).", "TASK bands of the undoped cell in VASP (48 atoms): 972 s on 32 vCPUs (AMD EPYC).", "TASK bands of the undoped cell with carriers in a uniform background in VASP (48 atoms): 4,477 s on 32 vCPUs (AMD EPYC).", "LAK bands of the doped cell in VASP (48 atoms): 578 s on 32 vCPUs (AMD EPYC).", "LAK bands of the undoped cell in VASP (48 atoms): 686 s on 32 vCPUs (AMD EPYC).", "LAK bands of the undoped cell with carriers in a uniform background in VASP (48 atoms): 385 s on 32 vCPUs (Intel Xeon).", "HSE06 bands of the doped cell in VASP (48 atoms): 11,571 s on 32 vCPUs (AMD EPYC).", "HSE06 bands of the undoped cell in VASP (48 atoms): 7,617 s on 32 vCPUs (AMD EPYC).", "HSE06 bands of the undoped cell with carriers in a uniform background in VASP (48 atoms): 8,628 s on 32 vCPUs (AMD EPYC)."]}